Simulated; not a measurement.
{"formula": "Ce3Nd4PmN8", "space_group": "R-3m", "property": "band gap", "method": {"name": "HSE06, without phonons or spin–orbit coupling", "program": "our DFT code", "known_error": "In our tests HSE06 left no gap in two magnets that are measured to have one of about 1 eV or more."}, "notes": ["The calculation keeps the crystal's symmetry, so it could miss a gap that needs orbitals or charges to order, or atoms to pair.", "The remaining notes are on the crystal's structure and ground state.", "Nd and Pm are calculated as trivalent, with their 4f electrons held in the core, so those moments and levels are left out. Their PAW files are pslibrary's, regenerated with an added f projector that was set by agreement with VASP.", "r²SCAN leaves the 4f electron of trivalent Ce at the Fermi level, which can make an insulator a metal. A partly filled 4f shell has several states in r²SCAN, and a calculation can end in one that is up to 0.1 eV per atom above the lowest.", "r²SCAN can give a metal moments that are too large, or that the real one lacks, and can choose the wrong order."], "caution": "Some of these results are doubtful; see the notes after them.", "structure": {"cell": {"a": 7.227, "c": 17.711}, "sites": [["Ce", "9d", 0.5, 0, 0.5], ["Nd", "3a", 0, 0, 0], ["Nd", "9e", 0.5, 0, 0], ["Pm", "3b", 0, 0, 0.5], ["N", "6c", 0, 0, 0.2468], ["N", "18h", 0.1646, 0.8354, 0.0864]], "relaxed_in": "r²SCAN", "starting_structure": "a calculated one from the Alexandria database"}, "values": {"band_gap_eV": 0.0, "sizes_of_the_largest_moments_within_atomic_spheres_μB": {"Ce": 0.81}}, "ground_state": {"method": "r²SCAN", "program": "our DFT code", "energy_above_hull_meV_per_atom": 1, "band_gap_eV": 0.0, "magnetic_order_without_the_4f_moments_of_Nd_and_Pm": "antiferromagnetic", "kind_of_order_is_decided_in_this_method": false}, "notes_on_the_results": {"notes": ["HSE06's state is the lower of two that were found with the d or f orbitals filled differently, by 44 meV per atom.", "The remaining notes are on the crystal's structure and ground state.", "The magnetic order is undecided, since the lowest states are too close to rank with confidence."]}, "run_times": {"this_property": ["Our DFT code, HSE06 single point with band energies, 2 runs (32 atoms, 32 k-points, bands at 3 k-points, spin-polarised): 12 min to 3.0 h each on 32 vCPUs (Intel Xeon).", "Our DFT code, PBEsol+U single point, 2 runs (32 atoms, 4 k-points, spin-polarised): 29 to 48 s each on 4 vCPUs (Intel Xeon).", "Our DFT code, PBEsol+U search for the lowest filling of the orbitals (32 atoms, 4 k-points, spin-polarised, light settings): 16 min on 4 vCPUs (Intel Xeon).", "Together these used 103 vCPU-hours."]}}